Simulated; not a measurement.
{"film": "amorphous In–Ga–Zn oxide (In:Ga:Zn = 1:2:1)", "defect": "one H in an oxygen vacancy", "method": "Plane-wave PAW DFT in VASP 6.6.1, with the potentials In_d, Ga_d_GW, Zn, O and H, at 450 eV, in a periodic amorphous cell of about 72 metal atoms, made self-consistent at the one k-point (¼, ¼, ¼). Each run begins with a rough one in PBEsol, which in a charged cell gives a BRMIX warning, as it starts from neutral atoms. Every run is a single point at a structure that r²SCAN relaxed in our DFT code, in a cell that a learned potential had quenched. A defect's structure is a minimum from a search about one site. It needn't be the lowest there, nor its charge the stable one. The cell has one defect for about 100 O, and a uniform background cancels any charge. Its O are matched to the perfect film's by the least movement, which also names any vacant site, and a distance from the defect is from the nearest of that site and its H. r²SCAN and LAK are meta-GGAs, and HSE06 is a screened hybrid. A quadrupole coupling, as NMR sees it, is C_Q = eQV_zz/h, where V_zz is the largest principal value in size of the electric field gradient at the nucleus, with the atoms at rest and no spin. η is that tensor's asymmetry, from 0 to 1, and near 1 the sign of C_Q means little. Q is 2.85783 for ²H, −25.58 for ¹⁷O, 772 for ¹¹⁵In, 107 for ⁷¹Ga and 122 for ⁶⁷Zn, in mb (Pyykkö, Mol. Phys. 116, 1328, 2018), the last good to 8%. The cores are frozen, so their polarisation is left out. The atoms described are any H, any hydroxyl's O, the nearest metal to any H on metal and, where electrons are trapped, the nearby metal or pair of metals whose spheres gain most s electrons in r²SCAN. Beside an H, those must also match the metals that hold the electrons in our DFT code. If that leaves no O or no metal, the most changed one is added, which is that within 4 Å whose 1s level the defect moves most, up or down. In, Ga and Zn count as bonded to O within 2.65, 2.35 and 2.5 Å, and to H within 2.45, 2.2 and 2.25, and H to O within 1.3.", "film's_making": "The film is modelled by 8 cubic, periodic and stoichiometric cells of 171 atoms, with no surface and no hydrogen of their own. A learned potential cooled each from a melt, at 10 K/ps from 1,900 to 700 K, at no pressure. r²SCAN relaxed the cells to zero pressure, though a cube keeps a shear stress of about 1 GPa, and aged them: it put a vacancy (neutral, and +2) or a proton at each O, or a hydride beside each metal atom, relaxed, undid that and relaxed again, and kept any form that was over 0.04 eV lower with no O–O or metal–metal bond. A wider search can still find lower ones. A sputtered or ALD film isn't made so, and its structure may differ.", "known_errors": "Against PySCF's r²SCAN with all electrons in 11 small molecules, the gradients at In, Ga and Zn were on average 10 to 12% too small with the usual potentials, and 2 to 4% with semicore ones, which free the next s and p shells. With either they were about 4% too small at O, and 3% too large at H. In four cells of amorphous InGaZnO₄, semicore potentials raised In's by 10%, Ga's by 9% and Zn's by 4%. No value here is corrected for that. In five defects' cells with the usual potentials, a cutoff of 600 eV or four k-points moved an element's in r²SCAN by under 1% on average. No larger cell was tried, and no second code has repeated a film.", "lab_check": "Against seven measured couplings of Zn, Ga and O in crystalline oxides and hydroxides, r²SCAN's median miss was 20%, which misses our bar of 15%, LAK's 20% and HSE06's 18%. r²SCAN's were 20 to 26% too small at three Ga, 43% at the one Zn, and up to 17% too large at three O. With semicore potentials, which we tried afterwards, its median miss was 18%. We found none at In or H, or in a film.", "series": "Quadrupole couplings: single H atoms in oxygen vacancies in amorphous In–Ga–Zn oxide (In:Ga:Zn = 1:2:1)", "cell": {"name": "cell 3, site 106", "atoms_with_no_defect": "In18 Ga36 Zn18 O99", "side_Å": 12.83, "film's_density_g/cm³": 5.66}, "charge": "−1", "hydrogen_is": "H on metal", "metals_about_the_vacant_site_in_the_perfect_film": "InGa2Zn", "atoms_within_4_Å_of_the_defect_or_described_below,_by_their_numbers_in_this_cell,_xyz_in_Å": "the vacant site: -2.39 -2.98 -0.60; H 170: 0.00 0.00 0.00; Ga 25: -1.03 1.15 0.61; Ga 22: 1.14 -1.32 0.21; Ga 36: -3.74 -3.36 -1.74; In 2: -1.76 -1.37 -1.59; O 155: -0.54 -2.28 -0.08; In 8: -0.90 -4.43 -1.46; O 138: -0.25 2.32 -0.56; O 125: 1.81 -0.28 1.69; Zn 68: -1.22 -2.89 1.61; O 122: -2.52 0.40 -0.43; O 133: -0.80 0.66 2.40; O 106: 2.03 -0.77 -1.46; O 143: -2.59 -4.40 -2.92; O 86: -4.72 -4.60 -0.71; O 72: -0.33 -2.75 -2.66; O 120: -0.48 -0.01 -2.89; O 97: -2.17 -5.93 -0.44; In 13: -3.58 -5.38 1.12; O 103: -2.58 -1.71 2.32; O 101: -5.36 -1.69 -0.07; In 14: 0.19 1.93 -2.65; O 115: -2.72 -1.41 -3.57; O 130: -1.83 -4.77 2.26; O 165: -4.57 -3.79 1.94; O 107: 0.35 -4.94 0.23; In 15: -4.17 -0.31 0.85; In 9: 1.06 1.05 3.22; Zn 55: -1.62 -3.05 -4.14; O 156: -5.15 -2.89 -2.98; O 110: 0.60 -2.80 2.29; O 73: 2.43 -2.74 0.31; O 84: -2.04 2.79 1.34; In 12: 1.06 -1.37 -3.35; O 126: 2.27 2.30 -2.00; In 4: 3.52 0.79 -1.29", "about_this_form": ["This form is a minimum in r²SCAN, but not in HSE06. Relaxing it in HSE06 in our DFT code led to another structure, with a move of 0.7 Å. All values here, HSE06's included, are at r²SCAN's structure.", "A wider search in r²SCAN has since found a lower form at this site and charge.", "Its H is bonded as at charge +1, and metals nearby trap the two further electrons. Except in Ga-rich films with no In, such forms nearly always lie over their site's form at +1 in HSE06, even with the Fermi level at the conduction edge."], "nuclei": [{"nucleus": "²H of atom 170", "is": "an H on metal", "neighbours_(and_how_many_O_each_metal_has)": "Ga at 1.66 Å (4 O), Ga at 1.75 Å (4 O); nearest O at 2.35 and 2.40 Å", "C_Q_MHz": {"r²SCAN": 0.089, "LAK": 0.092, "HSE06": 0.092}, "η": {"r²SCAN": 0.12, "LAK": 0.12, "HSE06": 0.12}}, {"nucleus": "¹⁷O of atom 155", "is": "the most changed O within 4 Å", "neighbours_(and_how_many_O_each_metal_has)": "Zn at 1.93 Å (4 O), Ga at 1.96 Å (4 O), In at 2.14 Å (5 O), In at 2.58 Å (6 O)", "from_the_defect_Å": 2.04, "in_the_perfect_film": "Ga at 1.84 Å (4 O), Ga at 2.06 Å (5 O), In at 2.10 Å (6 O), Zn at 2.25 Å (5 O)", "moved_from_there_Å": 1.35, "in_the_perfect_film_in_r²SCAN": {"C_Q_MHz": 2.51, "η": 0.79}, "C_Q_MHz": {"r²SCAN": 3.63, "LAK": 3.41, "HSE06": 3.74}, "η": {"r²SCAN": 0.62, "LAK": 0.7, "HSE06": 0.6}}, {"nucleus": "⁷¹Ga of atom 25", "is": "the nearest metal to an H on metal", "neighbours": "O at 1.84, 1.86, 1.97 and 2.06 Å; H at 1.66 Å; nearest metal In at 3.20 Å", "from_the_defect_Å": 1.66, "in_the_perfect_film": "O at 1.83, 1.84, 1.95, 2.06 and 2.14 Å; nearest metal In at 3.16 Å", "moved_from_there_Å": 0.21, "in_the_perfect_film_in_r²SCAN": {"C_Q_MHz": -25.4, "η": 0.62}, "C_Q_MHz": {"r²SCAN": 19.3, "LAK": 19.4, "HSE06": 19.8}, "η": {"r²SCAN": 0.89, "LAK": 0.9, "HSE06": 0.92}}, {"nucleus": "⁷¹Ga of atom 36", "is": "a metal with a share of the trapped electrons", "neighbours": "O at 1.89, 1.94 and 1.95 Å; nearest metal In at 2.81 Å", "from_the_defect_Å": 1.81, "in_the_perfect_film": "O at 1.83, 1.89, 1.90 and 1.91 Å; nearest metal In at 3.00 Å", "moved_from_there_Å": 0.23, "s_electrons_gained_in_r²SCAN": 0.13, "in_the_perfect_film_in_r²SCAN": {"C_Q_MHz": 22.3, "η": 0.23}, "C_Q_MHz": {"r²SCAN": -18.1, "LAK": -20.0, "HSE06": -18.8}, "η": {"r²SCAN": 0.57, "LAK": 0.53, "HSE06": 0.55}}, {"nucleus": "¹¹⁵In of atom 2", "is": "a metal with a share of the trapped electrons", "neighbours": "O at 2.14, 2.20, 2.25, 2.26 and 2.27 Å; nearest metal Ga at 2.81 Å", "from_the_defect_Å": 2.0, "in_the_perfect_film": "O at 2.10, 2.14, 2.17, 2.19, 2.19 and 2.22 Å; nearest metal Zn at 3.06 Å", "moved_from_there_Å": 0.25, "s_electrons_gained_in_r²SCAN": 0.05, "in_the_perfect_film_in_r²SCAN": {"C_Q_MHz": -153, "η": 0.25}, "C_Q_MHz": {"r²SCAN": -108, "LAK": 105, "HSE06": -111}, "η": {"r²SCAN": 0.86, "LAK": 0.9, "HSE06": 1.0}}], "other_atoms_within_4_Å": {"columns": "the atom (and its neighbours), its distance from the defect in Å, C_Q in MHz in the perfect film in r²SCAN, the same here in r²SCAN, LAK and HSE06, and η here in r²SCAN", "rows": ["Ga 22 (4 O and 1 H, was 4 O) 1.75 18.7 11.6 11.8 11.7 0.57", "In 8 (6 O) 2.25 95 -132 -131 -140 0.53", "O 138 (In2Ga) 2.40 4.24 3.70 3.38 3.94 0.28", "O 125 (InGa2) 2.49 4.75 5.15 4.76 5.42 0.54", "Zn 68 (4 O, was 5 O) 2.51 -18.0 20.8 21.1 21.0 0.46", "O 122 (In3Ga) 2.59 1.58 1.64 1.64 1.61 0.73", "O 133 (InGa2) 2.61 6.64 6.27 5.90 6.48 0.13", "O 106 (In2Ga) 2.62 4.81 4.67 4.39 4.89 0.12", "O 143 (InGaZn2) 2.73 -2.24 -2.29 -2.17 -2.22 0.62", "O 86 (InGa2) 2.84 5.03 4.94 4.69 5.11 0.74", "O 72 (In3Zn) 2.92 -2.94 -3.49 -3.24 -3.73 0.62", "O 120 (In4) 2.93 1.96 2.43 2.21 2.58 0.56", "O 97 (In2Ga) 2.96 3.75 3.66 3.48 3.82 0.65", "In 13 (6 O) 3.18 268 -264 -262 -277 0.88", "O 103 (InGa2Zn) 3.19 2.22 2.09 1.91 2.20 0.45", "O 101 (InGaZn) 3.28 4.05 4.95 4.64 5.18 0.47", "In 14 (6 O) 3.28 -290 -275 -274 -290 0.45", "O 115 (In2Zn2) 3.38 1.83 -1.78 -1.67 -1.96 0.96", "O 130 (InGaZn2) 3.42 1.60 1.32 1.28 1.29 0.61", "O 165 (In2Ga2) 3.45 3.27 3.58 3.37 3.72 0.56", "O 107 (In2Ga2) 3.47 2.00 2.82 2.72 2.92 0.92", "In 15 (6 O) 3.52 -406 -410 -408 -436 0.59", "In 9 (5 O) 3.55 288 314 310 330 0.43", "Zn 55 (5 O) 3.62 17.6 18.7 19.1 18.9 0.66", "O 156 (Ga2Zn2) 3.65 4.34 3.73 3.58 3.84 0.91", "O 110 (Ga2Zn) 3.67 5.34 4.65 4.44 4.76 0.78", "O 73 (Ga3) 3.68 5.41 5.34 4.96 5.60 0.81", "O 84 (InGa2Zn) 3.71 4.24 4.23 4.04 4.30 0.50", "In 12 (5 O) 3.77 -300 -254 -249 -268 0.43", "O 126 (In2Ga) 3.80 3.95 4.22 3.92 4.41 0.85", "In 4 (6 O) 3.84 131 126 124 134 0.49"]}, "run_times": ["r²SCAN ground state, with core levels and field gradients, in VASP, 2 runs (171 atoms): 829 to 1,040 s each on 16 vCPUs (Intel Xeon).", "LAK ground state, with core levels and field gradients, in VASP (171 atoms): 986 s on 16 vCPUs (AMD EPYC).", "HSE06 ground state, with core levels and field gradients, in VASP (171 atoms): 4,778 s on 16 vCPUs (AMD EPYC)."]}